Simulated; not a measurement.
{"formula": "Sc2ZrAg6", "space_group": "C2/m", "property": "plasma frequency and Fermi velocity", "method": {"name": "r²SCAN", "program": "The DFT code and BoltzTraP2 26.3.1", "known_error": "In our tests on 28 metals, its plasma frequencies missed the measured ones by 13% in the median and were mostly too high, most of all in the magnets Fe and FeSn, at 1.7 and 2.6 times the measured."}, "notes": ["BoltzTraP2 interpolated the bands from 7572 irreducible k-points. The sums over the Fermi surface are at 300 K, without spin–orbit coupling. The plasma frequency is Drude's, unscreened. All electrons are taken to have one mean free path λ, which isn't calculated. Correlations that make electrons heavier are left out."], "structure": {"cell": {"a": 5.05, "b": 15.285, "c": 5.048, "beta": 119.13}, "sites": [["Sc", "4g", 0, 0.1643, 0], ["Zr", "2c", 0, 0, 0.5], ["Ag", "4i", 0.3383, 0, 0.1726], ["Ag", "8j", 0.1666, 0.3332, 0.3349]], "relaxed_in": "r²SCAN", "starting_structure": "a calculated one from the Alexandria database"}, "values": {"plasma_frequency_eV": 2.54, "rms_fermi_velocity_1e5_m_per_s": 3.24, "resistivity_times_mean_free_path_1e-16_ohm_m2": 27.1, "lowest_plasma_frequency_eV": 1.92, "highest_plasma_frequency_eV": 2.91, "resistivity_times_mean_free_path_along_best_axis_1e-16_ohm_m2": 20.9, "resistivity_times_mean_free_path_along_worst_axis_1e-16_ohm_m2": 41.8}, "ground_state": {"method": "r²SCAN", "program": "dft", "energy_above_hull_meV_per_atom": 102, "magnetic_order": "none"}, "notes_on_the_results": {"notes": ["The plasma frequency is 2.91 eV along b, 2.68 at 13° from a and 1.92 at 13° from the normal to the ab plane, with a root mean square of 2.54. On their own k-mesh, these sums have 0.45 states per eV and atom at the Fermi level.", "The resistivity times λ is 20.9 × 10⁻¹⁶ Ω m² along b, 25.6 at 10° from a and 41.8 at 10° from the normal to the ab plane, with a harmonic mean of 27.1."]}, "run_times": {"this_property": ["r²SCAN single point with band energies, 15 runs (9 atoms, 320 k-points): from 19 s (bands at 1,262 k-points) to 69 s (bands at 1,369 k-points) on 16 vCPUs, summing to 9.8 min.", "BoltzTraP2, band interpolation and Boltzmann transport, 4 runs (9 atoms, 5 bands): from 3 s (160 irreducible k-points) to 32 s (2,738 irreducible k-points) on 4 vCPUs (AMD EPYC), summing to 43 s.", "BoltzTraP2, band interpolation and Boltzmann transport (9 atoms, 5 bands, 7,572 irreducible k-points): 2.4 min on 32 vCPUs (Intel Xeon).", "Together these used 3.9 vCPU-hours."]}}